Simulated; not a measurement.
{"property": "capture of carriers at a defect's level", "host": "monoclinic HfO₂", "formula": "HfO2", "space_group": "P2_1/c", "defect": "Ti on a site of Hf next to an interstitial N", "symbol": "Ti_Hf–N_i", "level": "(-1/-2)", "method": "Every value is calculated by DFT, and not measured, in our plane-wave PAW DFT code. Each is under its method's name: the screened hybrid HSE06; DD-r²SCAN, which is r²SCAN with a share of 1/ε∞ = 0.22 of unscreened exact exchange; the middle-range hybrid HISS; or plain r²SCAN, whose gap is too narrow. The cell has 144 sites, on r²SCAN's lattice, with one mean-value k-point and smooth cutoffs centred on 510 eV (HSE06 and HISS) and 540 eV (DD-r²SCAN and r²SCAN). Each charge's start came from a search of many sites, shapes and spins in r²SCAN and HSE06, on an earlier build. HSE06 relaxed those starts. To find two states that a downhill path joins, one charge's structure is then given the other charge and relaxed. Each method relaxed both states at those spins, and followed each along the line through the minima, with closed shells kept unpolarised. Lower electronic states were searched for at both minima's structures, and not at the other points. The points take a looser SCF tolerance than the default, which moved a test's energy by under 0.2 meV. Where the carrier leaves its orbital on the defect, the difference of the two curves is extended as a straight line. Levels have Kumagai and Oba's correction (Phys. Rev. B 89, 195205), and count from that method's own band edges. The ions beyond the cell are added, as a second vibration that a point charge displaces, to the relaxation energies, Huang–Rhys factors, light, barriers and cross-sections. Cross-sections follow Alkauskas, Yan and Van de Walle (Phys. Rev. B 90, 075202), on each method's anharmonic curves. All take HSE06's electron–phonon coupling with the bands within 26 meV of the edge, uncorrected for the cell's charge, and a point charge's Sommerfeld factor at HSE06's harmonic mean mass. That analysis is by our own code. There is no spin–orbit coupling, dispersion term, vibrational entropy or narrowing of the gap by vibrations.", "lab_check": {"result": "This kind missed most of the marks that were set before it was compared with measurements. Only its levels passed. The figures are HSE06's, mostly for Si, Ge and GaN, and no gate oxide or silicon nitride was checked.", "levels": "Passed in HSE06 and DD-r²SCAN, and missed in the other two. 55 of 57 were found, and missed by 0.13 eV on average (10% of the gap), and by up to 0.67. DD-r²SCAN's missed by 0.13, HISS's by 0.18 and r²SCAN's by 0.28. Differences within a host missed by 0.14 eV, which is 90% of their mean size, though those over 0.2 eV had the right sign in 93% of pairs. The only three in oxides (Ga₂O₃ and ZnO) were all about 0.4 eV too shallow (34 to 71% of their depth). HSE06's gaps of GaN and AlN are 8% too narrow, and the other hybrids' 5 to 16% too wide. Oxides' gaps may be further off.", "relaxation_energies": "Missed. 20 were too large by 0.17 eV on average (53% of the measured mean), as an offset and not a factor, and the other hybrids' were larger still. In GaN about 0.07 eV of that comes from how the measured ones are defined. Changes within a host were good to 28%, and those over 0.1 eV had the right sign in 96% of pairs. Ten phonon energies were 37% too low, largely as they leave out the ions beyond the cell.", "light": "Missed. All 16 energies were too low, by 0.45 eV on average (17%; DD-r²SCAN's missed by 12% and HISS's by 11%) and by up to 1.3 in ZnO, though changes over 0.2 eV within a host all had the right sign. Ten widths in GaN were within 11% on average, but their order was unreliable.", "cross_sections": "Missed badly. 30 of 44 got a value. The 16 that release under three times their relaxation energy were off by a median factor of 10, and by up to 10⁵. The other 14 were off by a median factor of about 6,000, and by up to 10¹⁰ or more, nearly all too low, as were all 7 at attractive centres.", "barriers": "Missed. The cross-sections' own had a value for only 11, which missed by 0.02 eV on average, or as much as their size. Of the 16 classical barriers on the curves, 8 were under 0.1 eV, and the rest were 0.12 to 2.3 eV. So a high barrier or a small cross-section here doesn't show that the real capture is slow."}, "known_error": "A random sample, of 69 levels of 25 defects, was repeated in HSE06 in a cell about twice as large, at one k-point. In gaps over 2 eV the levels moved by 0.3% of the gap on average, the relaxation energies by 1.5% of their mean and the barriers by 5% of theirs. In narrower gaps those were 1.3%, 7% and 27%, the last mostly in a few cases. Cross-sections typically moved under twofold, but at worst by over 10⁵ (in Ge). By the later, fuller set of those repeats, about one in nine distances between the minima, and one in seven Huang–Rhys factors, moved by 10% or more. Searching 26 crossings in all coordinates changed their barriers by about 20% of their mean, and lowered 5 by over 0.1 eV. In a small cell, VASP's HSE06 repeated 172 sums of the two relaxation energies to 0.3% of their mean in the wider gaps, and to 0.5% in the narrower. In one more it ended in another electronic state, and was 55% higher. A barrier that rests on an extended curve is rough. Searching 61 defects again, with three times the random moves, found a lower state at 7 of their 183 stable charges (4%).", "definitions": "Q is the mass-weighted distance along the straight line from the higher charge's minimum (x = 0) to the lower's (x = 1). A charge's relaxation energy is its energy at the other's structure above its own minimum. Its phonon energy is from the cell's curvature along Q about that minimum, and its Huang–Rhys factor counts the phonons in its relaxation. A barrier on the curves is the least classical energy at which the two states meet, with the carrier at its band's edge. Tunnelling or a crossing off the line can make a real activation energy far lower, and a repulsive centre's field adds to it. Marcus's is (released − λ)²/4λ, for the mean relaxation energy λ, where the two are within twofold. A capture is inverted if it releases more than the final charge's relaxation energy. Light's energies are vertical ones, between the level and that band's edge. They're given where they lie in the gap and both charges keep the carrier on the defect, and don't show that it glows. A width is at half height, for a Gaussian. It takes one vibration along the line for all those in the cell, and so is narrower than they would give wherever soft and stiff ones both take part. A cross-section is for direct capture by many phonons alone, into one final structure, and is the coefficient over √(3kT/m), with the density-of-states mass. It leaves out capture through excited or hydrogen-like states, other vibrations, Auger capture and light, so a real one can be far larger. The carrier is taken to be in its band, though many oxides trap holes by themselves. A host's atom between the sites, with an empty site beside it, has sometimes just swung aside by about 1 Å, with its bonds whole. A small v is a vacancy.", "notes_with_values_in_HSE06_unless_they_name_another_method": ["In this host HSE06 traps a hole with no defect, about 0.11 eV from its band's edge. So a defect binds one only by as much as its level is deeper than that.", "Some of these results are doubtful; see the notes after them."], "band_gap_eV": {"HSE06": 5.72, "DD-r²SCAN": 6.58, "HISS": 6.58, "r²SCAN": 4.59}, "level_above_valence_band_eV": {"HSE06": 4.21, "DD-r²SCAN": 4.53, "HISS": 4.47, "r²SCAN": 3.7}, "distance_between_the_minima_u½Å": {"HSE06": 4.71, "DD-r²SCAN": 4.7, "HISS": 4.7, "r²SCAN": 4.72}, "longest_move_of_an_atom_Å": {"HSE06": 0.62, "DD-r²SCAN": 0.61, "HISS": 0.62, "r²SCAN": 0.61}, "part_of_each_relaxation_energy_from_ions_beyond_the_cell_eV": 0.28, "states": [{"charge": -1, "net_spin_μB": 0, "structure_in_HSE06": "One O lies between the sites, with 1 N at 1.43 Å, 1 Ti at 1.92 Å, 2 Hf at 2.17 to 2.74 Å and 5 O at 2.34 to 2.68 Å. One Ti lies on a 7-fold site of Hf, with 7 O at 1.92 to 2.51 Å and 1 N at 1.96 Å. One N lies on a 3-fold site of O, with 1 O at 1.43 Å, 1 Ti at 1.96 Å and 2 Hf at 2.18 to 2.21 Å.", "relaxation_energy_eV": {"HSE06": 1.1, "DD-r²SCAN": 1.14, "HISS": 1.23, "r²SCAN": 0.97}, "phonon_energy_meV": {"HSE06": 24, "DD-r²SCAN": 25, "HISS": 26, "r²SCAN": 23}, "Huang_Rhys_factor": {"HSE06": 37.0, "DD-r²SCAN": 38.0, "HISS": 40.0, "r²SCAN": 33.0}}, {"charge": -2, "net_spin_μB": 1, "structure_in_HSE06": "One Ti lies on a 7-fold site of Hf, with 7 O at 2.05 to 2.41 Å and 1 N at 2.13 Å. One N lies 0.68 Å from a 3-fold site of O, with 1 O at 1.46 Å, 2 Hf at 2.10 to 2.21 Å and 1 Ti at 2.13 Å. Those two atoms are 2.13 Å apart.", "relaxation_energy_eV": {"HSE06": 1.02, "DD-r²SCAN": 1.07, "HISS": 1.11, "r²SCAN": 0.89}, "phonon_energy_meV": {"HSE06": 28, "DD-r²SCAN": 28, "HISS": 29, "r²SCAN": 27}, "Huang_Rhys_factor": {"HSE06": 30.0, "DD-r²SCAN": 31.0, "HISS": 32.0, "r²SCAN": 26.0}}], "electron_capture": {"reaction": "Ti_Hf–N_i(-1) + e⁻ → Ti_Hf–N_i(-2)", "centre": "repulsive", "energy_released_eV": {"HSE06": 1.51, "DD-r²SCAN": 2.05, "HISS": 2.1, "r²SCAN": 0.89}, "barrier_on_the_curves_eV": {"r²SCAN": 0.0}, "Marcus's_barrier_eV": {"HSE06": 0.05, "DD-r²SCAN": 0.2, "HISS": 0.19, "r²SCAN": 0.0}, "emitted_light_eV": {"HSE06": 0.49, "DD-r²SCAN": 0.98, "HISS": 0.99}, "its_width_at_0_K_eV": {"DD-r²SCAN": 0.42, "HISS": 0.43}, "absorbed_light_that_frees_the_carrier_eV": {"HSE06": 2.61, "DD-r²SCAN": 3.19, "HISS": 3.33, "r²SCAN": 1.86}, "direct_multiphonon_cross_section_at_300_K_cm²": {"HSE06": 7.5e-18, "DD-r²SCAN": 2e-20, "HISS": 1.9e-20, "r²SCAN": 1e-16}, "its_range_among_the_hybrids_in_decades": 2.6, "in_HSE06": {"coupling_eV_per_u½Å": 0.012, "coupling_taken_at": "Ti_Hf–N_i(-2)", "Sommerfeld_factor_at_300_K": 0.009, "coefficient_at_300_K_cm³_per_s": 7.1e-11, "cross_section_cm²": {"150 K": 1.3e-18, "450 K": 2e-17}, "its_activation_energy_near_300_K_eV": 0.06}}, "hole_capture": {"reaction": "Ti_Hf–N_i(-2) + h⁺ → Ti_Hf–N_i(-1)", "centre": "attractive", "energy_released_eV": {"HSE06": 4.21, "DD-r²SCAN": 4.53, "HISS": 4.47, "r²SCAN": 3.7}, "barrier_on_the_curves_eV": {"HSE06": "over 2.5", "DD-r²SCAN": "over 2.5", "HISS": "over 2.5", "r²SCAN": "over 2.5"}, "Marcus's_barrier_eV": {"HSE06": 2.33, "DD-r²SCAN": "over 2.5", "HISS": 2.33, "r²SCAN": 2.07}, "emitted_light_eV": {"HSE06": 3.11, "DD-r²SCAN": 3.39, "HISS": 3.24, "r²SCAN": 2.73}, "its_width_at_0_K_eV": {"HSE06": 0.43, "DD-r²SCAN": 0.43, "HISS": 0.44, "r²SCAN": 0.41}, "absorbed_light_that_frees_the_carrier_eV": {"HSE06": 5.23, "DD-r²SCAN": 5.6, "HISS": 5.58}, "doubts_on_the_cross_section": "In HSE06 the capture releases over three times its relaxation energy, where one vibration gives far too little, and other routes usually take over. An attractive centre often captures much faster through its hydrogen-like states.", "direct_multiphonon_cross_section_at_300_K_cm²": {"HSE06": "under 1e-24", "DD-r²SCAN": "under 1e-24", "HISS": "under 1e-24", "r²SCAN": "under 1e-24"}, "in_HSE06": {"coupling_eV_per_u½Å": 0.0036, "coupling_taken_at": "Ti_Hf–N_i(-1)", "Sommerfeld_factor_at_300_K": 30.0}}, "agreement_between_methods": {"the_level_lies": {"in the gap's upper half": "HSE06, DD-r²SCAN, HISS and r²SCAN"}, "the_lower_barrier_on_the_curves_is": {"the electron's": "HSE06, DD-r²SCAN, HISS and r²SCAN"}, "the_electron's_capture_is": {"inverted": "HSE06, DD-r²SCAN and HISS", "not inverted": "r²SCAN"}, "the_hole's_capture_is": {"inverted": "HSE06, DD-r²SCAN, HISS and r²SCAN"}, "range_of_λ_among_the_hybrids_as_percent_of_its_mean": 10}, "atoms_in_HSE06": {"orbital_that_takes_the_carrier": "By Löwdin's projections at x = 0.5 and one k-point, which can make like atoms differ, it has 86% on Ti1 (mostly d), and 0% on the half of the atoms that is furthest from the defect.", "bonds_and_near_distances_that_change_most_Å_from_-1_to_-2": ["O1–Hf2 3.002 → 2.269", "Hf4–N1 3.413 → 3.011", "Hf3–O1 2.738 → 3.001", "Ti1–N1 1.957 → 2.128", "O2–Ti1 1.921 → 2.072", "O1–Ti1 1.924 → 2.047"], "columns": "atom | place at x = 0, in Å from the defect's middle | move to x = 1, in Å | moments at x = 0 and 1, in μB | Bader charges likewise", "nearest_atoms": ["O1 | -0.41 -0.21 0.80 | -0.24 0.45 -0.35 | 0.00 0.01 | -0.83 -0.92", "Ti1 | 0.70 -0.69 -0.70 | 0.08 0.07 -0.04 | 0.00 0.89 | 2.33 2.03", "N1 | -0.29 0.90 -0.10 | 0.28 0.42 -0.19 | 0.00 0.00 | -0.89 -0.93", "O2 | -0.83 -1.80 -1.03 | -0.03 -0.05 -0.01 | 0.00 0.01 | -1.29 -1.33", "O3 | 0.08 -0.05 -2.56 | 0.02 -0.04 -0.08 | 0.00 0.01 | -1.32 -1.34", "O4 | 1.47 -2.08 0.74 | -0.02 -0.03 0.07 | 0.00 0.01 | -1.38 -1.40", "Hf1 | 0.35 1.48 1.94 | 0.00 0.02 -0.06 | 0.00 0.00 | 2.72 2.70", "O5 | 2.33 0.44 -1.59 | 0.08 0.04 -0.07 | 0.00 0.01 | -1.40 -1.40", "Hf2 | -2.16 2.00 -0.23 | 0.14 -0.08 0.01 | 0.00 0.00 | 2.73 2.70", "O6 | 1.88 -2.19 -1.84 | 0.03 -0.01 -0.01 | 0.00 0.01 | -1.39 -1.40", "O7 | -0.99 0.28 3.01 | 0.10 -0.17 -0.14 | 0.00 0.00 | -1.34 -1.35", "O8 | 2.05 0.48 1.07 | -0.04 -0.05 -0.02 | 0.00 0.00 | -1.38 -1.40", "O9 | -1.35 2.63 1.63 | -0.01 -0.04 0.05 | 0.00 0.00 | -1.36 -1.36", "O10 | -1.35 -2.56 1.70 | 0.00 0.03 -0.01 | 0.00 0.00 | -1.35 -1.36", "Hf3 | -2.46 -1.00 2.43 | -0.05 -0.03 0.01 | 0.00 0.00 | 2.77 2.77", "Hf4 | 2.97 1.91 -0.19 | -0.03 0.01 0.00 | 0.00 0.00 | 2.78 2.78"]}, "curves_in_HSE06": {"columns": "x | Q in u½Å | the cell's energy in eV above its own minimum, of Ti_Hf–N_i(-1) | of Ti_Hf–N_i(-2). Brackets mark a point that the curve leaves out, as one charge's electrons are changing their state there or before it, and a dash one that wasn't obtained.", "points": ["-1.04 | -4.90 | 2.603 | (4.387)", "-0.79 | -3.72 | 1.415 | 3.107", "-0.55 | -2.58 | 0.628 | 2.076", "-0.33 | -1.55 | 0.205 | 1.386", "0.00 | 0.00 | 0.000 | 0.739", "0.17 | 0.79 | 0.039 | 0.539", "0.33 | 1.57 | 0.135 | 0.387", "0.50 | 2.36 | 0.265 | 0.259", "0.67 | 3.14 | 0.414 | 0.142", "0.83 | 3.93 | 0.589 | 0.044", "1.00 | 4.71 | 0.819 | 0.000", "1.31 | 6.19 | 1.614 | 0.291", "1.43 | 6.75 | 2.140 | 0.635", "1.59 | 7.51 | 3.205 | 1.456", "1.74 | 8.19 | 4.631 | 2.670"]}, "host_crystal": {"primitive_cell_Å": ["5.1136 0.0000 -0.0068", "0.0000 5.1816 0.0000", "-0.8647 0.0000 5.2237"], "supercell_matrix": [[-1, 2, -1], [1, 2, 1], [2, -1, -1]], "nearest_image_Å": 12.4, "means_over_directions_in_r²SCAN": {"optical_permittivity": 4.55, "static_permittivity": 17.6, "mean_longitudinal_optical_phonon_meV": 83}, "masses_of_one_band_and_valley_in_HSE06": {"electron": {"density_of_states": 1.6, "harmonic_mean": 1.3}, "hole": {"density_of_states": 3.1, "harmonic_mean": 2.7}}}, "notes_on_the_results": {"notes_with_values_in_HSE06_unless_they_name_another_method": ["This Ti_Hf–N_i(-2) lies 0.10 eV above the lowest that was found at that charge, and so is metastable. The level between the two charges' lowest states is at 4.11 eV from the valence band's edge.", "Ti_Hf–N_i(-2) is never the lowest charge (a negative U), by at least 0.50 eV: -1 and -3 are equal at 3.61 eV from the valence band's edge.", "In HSE06, DD-r²SCAN, HISS and r²SCAN an atom moves by over 0.6 Å, so one straight vibration describes the change only roughly."]}, "run_times": ["HSE06 relaxation and search for lower electronic states in our DFT code, 4 runs (145 atoms): 32 to 56 s each on one H100.", "HSE06 in our DFT code: both charges' relaxations, the points of both curves, and the searches for lower electronic states (145 atoms): 308 s on one H100.", "HSE06 relaxation of the perfect supercell, and band edges in the primitive cell, in our DFT code (144 atoms): 19 s on one H200.", "HSE06 electron–phonon couplings with the band edges in our DFT code (145 atoms): 178 s on one H100.", "DD-r²SCAN in our DFT code: both charges' relaxations, the points of both curves, and the searches for lower electronic states (145 atoms): 363 s on one H100.", "DD-r²SCAN relaxation of the perfect supercell, and band edges in the primitive cell, in our DFT code (144 atoms): 17 s on one H200.", "HISS in our DFT code: both charges' relaxations, the points of both curves, and the searches for lower electronic states (145 atoms): 407 s on one H100.", "HISS relaxation of the perfect supercell, and band edges in the primitive cell, in our DFT code (144 atoms): 49 s on one H200.", "r²SCAN in our DFT code: both charges' relaxations, the points of both curves, and the searches for lower electronic states (145 atoms): 1,518 s on 32 vCPUs (AMD EPYC 9755).", "r²SCAN relaxation of the perfect supercell, and band edges in the primitive cell, in our DFT code (144 atoms): 20 s on 32 vCPUs (AMD EPYC)."]}